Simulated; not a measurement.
{"formula": "Cs3AlSb2", "space_group": "Ibam", "property": "spin–orbit splittings at the band edges", "method": {"name": "r²SCAN with spin–orbit coupling", "program": "dft", "known_error": "In our tests on 11 semiconductors with no atom heavier than tellurium, r²SCAN's split-off energies were typically 5% under the measured ones (in Carrier and Wei, arXiv:cond-mat/0403409), while its gaps are usually too narrow, and its spin splittings have had only one test against measurement (Sakano et al., arXiv:1205.3005)."}, "notes": ["The bands, and so the gap, were made self-consistent with spin–orbit coupling, with no atom moved.", "The crystal has an inversion, which with time reversal keeps every level twofold, so no band's spins are split.", "Coordinates of k are in the reciprocal axes of the conventional cell.", "The remaining notes are on the crystal's structure and ground state.", "Without spin–orbit coupling, a narrow gap in r²SCAN+rVV10 of a compound of Sb, Te, Hg or Tl can be too wide as well as too narrow."], "structure": {"cell": {"a": 8.883, "b": 16.055, "c": 7.36}, "sites": [["Cs", "4a", 0, 0, 0.25], ["Cs", "8j", 0.2209, 0.3279, 0], ["Al", "4b", 0.5, 0, 0.25], ["Sb", "8j", 0.1678, 0.5887, 0]], "relaxed_in": "r²SCAN+rVV10", "starting_structure": "a calculated one from the Open Quantum Materials Database"}, "values": {"r²SCAN_gap_without_the_coupling_eV": 0.98, "r²SCAN_gap_with_the_coupling_eV": 0.98, "valence_top_at": "near k = (0, 0.33, 0)", "conduction_bottom_at": "Γ", "valence_spin_splitting_meV": 0, "valence_spin_splitting_coefficient_α_eV_Å": 0, "conduction_spin_splitting_meV": 0, "conduction_spin_splitting_coefficient_α_eV_Å": 0}, "ground_state": {"method": "r²SCAN+rVV10", "program": "dft", "energy_above_hull_meV_per_atom": 17, "magnetic_order": "none"}, "notes_on_the_results": {"notes": ["Without the coupling, neither edge is a threefold level that lies clear of the other bands, so no split-off energy is given."]}, "run_times": {"this_property": ["r²SCAN single point, 2 runs (12 atoms): 19 s (3×3×3 k-mesh) and 32 s (75 k-points) on 4 vCPUs (Intel Xeon).", "r²SCAN single point with band energies (12 atoms, 48 k-points, bands at 62 k-points): 16 s on 16 vCPUs (Intel Xeon).", "r²SCAN single point with band energies (12 atoms, 48 k-points, bands at 4 k-points): 28 s on 4 vCPUs (Intel Xeon).", "r²SCAN+SOC single point with band energies (12 atoms, 32 k-points, with a search for the band edges over many further k-points): 60 s on 16 vCPUs (Intel Xeon).", "Together these used 26 vCPU-minutes."]}}